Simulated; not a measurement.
{"formula": "Zr3Te", "space_group": "P4_2/n", "property": "vacancy", "of": {"defect": "Te vacancy", "charge": 0}, "method": {"name": "r²SCAN supercell, relaxed in a fixed cell", "program": "dft", "known_error": "In 25 pure metals the vacancy's energy was 0.3 eV from the measured one on average and up to 1.1 eV off; no alloy or metallic compound was checked, and of magnetic compounds only two oxides, whose O vacancies were 0.3 and 0.9 eV too high."}, "notes": ["It is in a supercell of 64 atoms that repeats every 11.5 Å.", "In the compound the chemical potential of Te is at most its element's, and wherever it is lower, the vacancy costs less by as much.", "The values leave out spin–orbit coupling."], "caution": "The crystal's structure or ground state is in some doubt; see the notes after the results.", "structure": {"origin_choice": 2, "cell": {"a": 11.282, "c": 5.756}, "sites": [["Zr", "8g", 0.0354, 0.5643, 0.238], ["Zr", "8g", 0.1038, 0.2268, 0.0415], ["Zr", "8g", 0.1495, 0.6671, 0.7056], ["Te", "8g", 0.0454, 0.2144, 0.5423]], "relaxed_in": "r²SCAN", "starting_structure": "a calculated one from the Alexandria database"}, "values": {"formation_energy_with_its_atom_put_in_its_element_eV": 4.15, "the_same_with_no_atom_moved_eV": 4.48, "element_as": "trigonal Te (space group P3_121)", "change_of_net_moment_muB": 0.0}, "ground_state": {"method": "r²SCAN", "program": "dft", "energy_above_hull_meV_per_atom": 13, "magnetic_order": "none"}, "notes_on_the_results": {"notes": ["Relaxing moves the nearest atoms: 9 Zr by between 0.19 Å inwards and 0.04 Å outwards.", "A learned potential (PET-OMat) gave DFT its first guess, and found no other low minimum by pushing the atoms around this vacancy.", "The remaining notes are on the crystal's structure and ground state.", "The crystal lies 13 meV per atom above another structure of this formula, one from the Materials Project in space group I-4."]}, "run_times": {"this_property": ["The learned potential PET-OMat, relaxations of a supercell with a vacancy (63 atoms, 1 defect position): 28 s on 16 vCPUs (AMD EPYC).", "r²SCAN relaxation in a fixed cell, 2 runs (3×3×3 k-mesh, 5 steps): 2.6 min (63 atoms) and 4.6 min (64 atoms) on 16 vCPUs.", "r²SCAN single point, 6 runs: from 11 s (32 atoms, 54 k-points) to 34 min (63 atoms, 3×3×3 k-mesh, spin-polarised) on 16 vCPUs, summing to 56 min.", "Together these used 17 vCPU-hours.", "Its runs, timed or not, include those on the perfect crystal, but not any shared ones behind its element's energy."]}}